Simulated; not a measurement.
{"formula": "C10H10CdCl4N2", "space_group": "C2/c", "property": "effective masses", "method": {"name": "r²SCAN+rVV10 without spin–orbit coupling or phonons, as the bare bands' conductivity masses, averaged over each edge's carriers at 300 K", "program": "The DFT code and BoltzTraP2 26.3.1"}, "notes": ["A carrier's mass is the harmonic mean over directions.", "The distance to the next band is the least at one k-point, among the states within 0.1 eV of the edge.", "A density-of-states mass gives the effective density of states at 300 K, and can lie under the conductivity mass where a band isn't parabolic.", "Values are capped at 50 mₑ. A heavier mass is only rough, and the interpolation's noise can make it far too light.", "Coordinates of k are in the reciprocal axes of the conventional cell.", "The remaining notes are on the crystal's structure and ground state.", "The gap in r²SCAN+rVV10 is typically 20 to 30% too narrow, by our tests."], "caution": "Some of these results are doubtful; see the notes after them.", "structure": {"cell": {"a": 15.44, "b": 12.705, "c": 6.924, "beta": 114.17}, "sites": [["N", "8f", 0.2287, 0.0864, 0.1436], ["H", "8f", 0.0485, 0.2494, 0.9065], ["H", "8f", 0.0755, 0.0857, 0.3244], ["H", "8f", 0.2131, 0.2446, 0.1868], ["H", "8f", 0.2031, 0.411, 0.74], ["H", "8f", 0.2399, 0.0732, 0.6016], ["Cd", "4e", 0, 0.4162, 0.25], ["C", "8f", 0.0481, 0.0825, 0.8351], ["C", "8f", 0.0875, 0.1762, 0.94], ["C", "8f", 0.1021, 0.0098, 0.3954], ["C", "8f", 0.1785, 0.1759, 0.0959], ["C", "8f", 0.1933, 0.0056, 0.5496], ["Cl", "8f", 0.1053, 0.4389, 0.0258], ["Cl", "8f", 0.1153, 0.2768, 0.4924]], "relaxed_in": "r²SCAN+rVV10", "starting_structure": "a measured one from the Crystallography Open Database"}, "values": {"electron_mass_mₑ": 13, "electron_masses_by_direction_mₑ": {"at 19° from c": 7.8, "at 19° from the normal to the bc plane": 20, "along b": 22}, "electron_density_of_states_mass_mₑ": 11, "effective_density_of_conduction_states_at_300_K_per_cm3": 9.1e+20, "conduction_bottom_at": "near k = (0.94, 0, −0.29)", "distance_to_the_next_conduction_band_eV": 0.0, "hole_mass_mₑ": 17, "hole_masses_by_direction_mₑ": {"along b": 10, "at 9° from c": 17, "at 9° from the normal to the bc plane": "over 50"}, "hole_density_of_states_mass_mₑ": 13, "effective_density_of_valence_states_at_300_K_per_cm3": 1.1e+21, "valence_top_at": "zone-boundary point k = (0.5, 0.5, 0)", "distance_to_the_next_valence_band_eV": 0.0}, "ground_state": {"method": "r²SCAN+rVV10", "program": "dft", "energy_above_hull_meV_per_atom": 182, "magnetic_order": "none"}, "notes_on_the_results": {"notes": ["Holes, whose edge lies at the zone-boundary point k = (0.5, 0.5, 0): 10.5 mₑ along b, 17.2 at 9° from c and 53 at 9° from the normal to the bc plane, with a harmonic mean of 17.4. Their density-of-states mass, with all bands and valleys, is 12.6 mₑ. At the edge's own wavevector, the next band lies 0.11 eV lower. Among the states within 0.1 eV of the edge, that vertical distance falls to zero."], "on_the_method": {"known_error": "We have no test on bands as narrow as its electrons' and holes', whose masses depend strongly on the functional, and whose real carriers often hop as small polarons."}}, "run_times": {"this_property": ["r²SCAN+rVV10 single point with band energies, 6 runs (54 atoms, 18 k-points): from 13 s (bands at 33 k-points) to 66 s (bands at 320 k-points) on 16 vCPUs (AMD EPYC), summing to 3.8 min.", "BoltzTraP2, band interpolation and Boltzmann transport (54 atoms, 13 bands, 352 irreducible k-points): 8 s on 4 vCPUs (AMD EPYC).", "Together these used 61 vCPU-minutes."]}}